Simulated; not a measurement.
{"formula": "Cm2TeI2", "space_group": "R-3m", "property": "magnetic ground state among collinear orders", "method": {"name": "r²SCAN+rVV10", "program": "dft", "known_error": "On compounds of Ce, Yb and the actinides in our tests, it told rightly whether a magnet has a net moment or is an antiferromagnet in 29 of 41, and gave moments to 30 of 43 that have no magnetic order."}, "notes": ["The moments are spins alone, and a site's is that within a sphere whose radius is about 0.4 of its atom's shortest bond.", "The values with spin–orbit coupling rest on a further run, with no atom moved and the spins started along c. All the others leave it out.", "Nearly all the compounds of Cm from which the hull is built are copies of like elements' compounds, so a missing competing phase is likelier than usual.", "Without a U, r²SCAN+rVV10 can turn an insulating oxide or halide with moments into a metal."], "caution": "Some of these results are doubtful; see the notes after them.", "structure": {"cell": {"a": 4.357, "c": 32.071}, "sites": [["Cm", "6c", 0, 0, 0.3867], ["Te", "3a", 0, 0, 0], ["I", "6c", 0, 0, 0.2189]], "relaxed_in": "r²SCAN+rVV10", "starting_structure": "a calculated one, made by putting other elements into a structure from the Materials Project or the Crystallography Open Database, with its cell estimated from like compounds, by learned potentials and a fit to DFT's volumes"}, "values": {"magnetic_order": "antiferromagnetic", "kind_of_order_is_decided_in_this_method": true, "net_moment_μB_per_formula_unit": 0.0, "site_moments_μB": {"Cm": [6.85, -6.85]}, "with_spin_orbit": {"sizes_of_spin_moments_μB": {"Cm": 6.7}}, "without_it_on_the_same_k_points": {"sizes_of_spin_moments_μB": {"Cm": 6.85}}, "list_of_orders": [{"order": "the ground state's order (spins opposed in 1/3 of the Cm–Cm pairs at 4.23 Å, all at 6.08 Å and all at 7.29 Å)", "energy_meV_per_magnetic_atom": -71}, {"order": "spins opposed in 1/3 of the Cm–Cm pairs at 4.23 Å, all at 6.08 Å and none at 7.29 Å", "energy_meV_per_magnetic_atom": -71}, {"order": "spins opposed in all of the Cm–Cm pairs at 4.23 Å, all at 6.08 Å and none at 7.29 Å", "energy_meV_per_magnetic_atom": -40}, {"order": "spins opposed in all of the Cm–Cm pairs at 4.23 Å, all at 6.08 Å and all at 7.29 Å", "energy_meV_per_magnetic_atom": -39}, {"order": "parallel spins", "energy_meV_per_magnetic_atom": 0}]}, "ground_state": {"method": "r²SCAN+rVV10", "program": "dft", "energy_above_hull_meV_per_atom": 23}, "notes_on_the_results": {"notes": ["By their coarse meshes of k-points, the list's energies can be several meV off.", "Spins are opposed in 1/3 of the Cm–Cm pairs at 4.25 Å and in 2/3 at 4.36 Å. The spins form (012) layers 1.7 to 2.0 Å apart, two up and two down. The pairs that Te bridges at over 140° are Cm–Te–Cm at 6.08 Å (180°), all opposed.", "This is the lowest state found from eight collinear starts. The list's distances and energies, per Cm, are from rougher runs with fewer k-points, on the structure relaxed from parallel spins. With the two compared states relaxed and with the full k-points, this state lies 71 meV per Cm below parallel spins. The list leaves out further states, from −28 up.", "In its magnetic order, a distortion strains the crystal by up to 0.8% and shifts atoms by up to 0.01 Å, which is averaged out in the structure that is given.", "r²SCAN+rVV10 can choose the wrong magnetic order in a metal."]}}